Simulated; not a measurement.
{"formula": "Ca2CoNbO6", "space_group": "P2_1/m", "property": "electric field gradients and quadrupole couplings", "method": {"name": "r²SCAN+U (U = 2.3 eV on Co)", "program": "dft", "known_error": "In our tests on 74 crystals, none a known magnet or with a U, 83 quadrupole couplings lay typically 10% from the measured ones, but small ones can be far off, and in four salts with nearly degenerate d orbitals Fe's Mössbauer splittings were mostly 1.6 to 3 times too large."}, "notes": ["The gradients are for atoms at rest. Vzz is the tensor's principal value of largest size. A coupling is the size of eQVzz/h, for the isotope's tabulated quadrupole moment Q (Stone, IAEA, INDC(NDS)-0833, 2021). A site's number counts its element's sites in the structure's order.", "The gradients are those of the magnetic state, whose order, uneven filling of the orbitals or slight distortion can give a site a gradient or an asymmetry that the structure's symmetry forbids. Where it makes a site's atoms differ, the largest is given. An NQR line leaves out the hyperfine field of that order, which would split it.", "The remaining notes are on the crystal's structure and ground state.", "In our tests on oxides, the gap in r²SCAN with a U missed measured ones by 0.5 eV on average, and was about as often too wide as too narrow.", "r²SCAN+U can choose the wrong magnetic order, or give one to a crystal that really has none."], "caution": "Some of these results are doubtful; see the notes after them.", "structure": {"cell": {"a": 5.434, "b": 7.622, "c": 5.605, "beta": 90.24}, "sites": [["Ca", "2e", 0.014, 0.25, 0.4367], ["Ca", "2e", 0.4875, 0.25, 0.9561], ["Co", "2a", 0, 0, 0], ["Nb", "2d", 0.5, 0, 0.5], ["O", "2e", 0.5975, 0.25, 0.531], ["O", "2e", 0.9186, 0.25, 0.0206], ["O", "4f", 0.2102, 0.0456, 0.6995], ["O", "4f", 0.3023, 0.0493, 0.2119]], "relaxed_in": "r²SCAN+U (U = 2.3 eV on Co)", "starting_structure": "a calculated one from the Open Quantum Materials Database"}, "values": {"sites": {"Ca1": {"Vzz_1e21_V_per_m2": -1.76, "asymmetry": 0.14, "isotope": "43Ca", "quadrupole_coupling_size_MHz": 1.74, "highest_NQR_line_MHz": 0.372}, "Ca2": {"Vzz_1e21_V_per_m2": -2.33, "asymmetry": 0.54, "isotope": "43Ca", "quadrupole_coupling_size_MHz": 2.3, "highest_NQR_line_MHz": 0.477}, "Co": {"Vzz_1e21_V_per_m2": 15.7, "asymmetry": 0.03, "isotope": "59Co", "quadrupole_coupling_size_MHz": 159, "highest_NQR_line_MHz": 34.1}, "Nb": {"Vzz_1e21_V_per_m2": 4.99, "asymmetry": 0.19, "Vzz_axis": "at 89° to its shortest bond (to O)", "isotope": "93Nb", "quadrupole_coupling_size_MHz": 38.6, "highest_NQR_line_MHz": 6.42}, "O1": {"Vzz_1e21_V_per_m2": 1.11, "asymmetry": 0.66, "isotope": "17O", "quadrupole_coupling_size_MHz": 0.686, "highest_NQR_line_MHz": 0.192}, "O2": {"Vzz_1e21_V_per_m2": 7.6, "asymmetry": 0.09, "isotope": "17O", "quadrupole_coupling_size_MHz": 4.7, "highest_NQR_line_MHz": 1.41}, "O3": {"Vzz_1e21_V_per_m2": 2.93, "asymmetry": 0.93, "isotope": "17O", "quadrupole_coupling_size_MHz": 1.81, "highest_NQR_line_MHz": 0.485}, "O4": {"Vzz_1e21_V_per_m2": 3.18, "asymmetry": 0.85, "isotope": "17O", "quadrupole_coupling_size_MHz": 1.97, "highest_NQR_line_MHz": 0.533}}}, "ground_state": {"method": "r²SCAN+U", "program": "dft", "energy_above_hull_meV_per_atom": 39, "magnetic_order": "antiferromagnetic", "kind_of_order_is_decided_in_this_method": false}, "notes_on_the_results": {"notes": ["By Löwdin's projections, Nb's d orbitals hold 3.11 electrons, and dxy + dx²−y² − (dxz + dyz)/2 − dz² is +0.06, with z along the axis of Vzz. These counts move charge from anions to cations, so they compare only between sites with like neighbours, and to about 0.03 electron. A positive imbalance makes Vzz more positive, but uneven p orbitals, which aren't counted, often outweigh it.", "Where the asymmetry is near 1, Vzz's sign and axis say little.", "The remaining notes are on the crystal's structure and ground state.", "The electrons with a U may settle in several states, and this is the lowest that a search found in this cell."]}, "run_times": {"this_property": ["r²SCAN+U single point with electric field gradients (40 atoms, 90 k-points, spin-polarised): 48 s on 16 vCPUs (AMD EPYC).", "r²SCAN+U single point (40 atoms, 90 k-points, spin-polarised): 70 s on 16 vCPUs (AMD EPYC).", "Together these used 31 vCPU-minutes."]}}